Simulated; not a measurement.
{"formula": "C19H14O2S3", "space_group": "P-1", "property": "electric field gradients and quadrupole couplings", "method": {"name": "r²SCAN+rVV10", "program": "dft", "known_error": "In our tests on 74 crystals, 83 quadrupole couplings of various elements lay typically 10% from the measured ones, and within 25% four times in five, though small ones can be far off."}, "notes": ["The gradients are for atoms at rest. Vzz is the tensor's principal value of largest size. A coupling is the size of eQVzz/h, for the isotope's tabulated quadrupole moment Q (Stone, IAEA, INDC(NDS)-0833, 2021). A site's number counts its element's sites in the structure's order.", "Our tests had no ²H. Where water or a CH₃, NH₃ or NH₄ group turns, a measured coupling is an average, and can be far smaller.", "The remaining notes are on the crystal's structure and ground state.", "In a crystal of molecules, the gap in r²SCAN+rVV10 was typically 35 to 45% narrower than by G₀W₀ in our tests."], "caution": "Some of these results are doubtful; see the notes after them.", "values": {"sites": {"C1": {"Vzz_1e21_V_per_m2": 2.96, "asymmetry": 0.08}, "C2": {"Vzz_1e21_V_per_m2": 3.33, "asymmetry": 0.78}, "C3": {"Vzz_1e21_V_per_m2": 3.57, "asymmetry": 0.08}, "C4": {"Vzz_1e21_V_per_m2": 2.45, "asymmetry": 0.45}, "C5": {"Vzz_1e21_V_per_m2": 3.75, "asymmetry": 0.14}, "C6": {"Vzz_1e21_V_per_m2": -0.63, "asymmetry": 0.55}, "C7": {"Vzz_1e21_V_per_m2": 3.02, "asymmetry": 0.18}, "C8": {"Vzz_1e21_V_per_m2": 2.92, "asymmetry": 0.16}, "C9": {"Vzz_1e21_V_per_m2": 3.08, "asymmetry": 0.1}, "C10": {"Vzz_1e21_V_per_m2": -2.98, "asymmetry": 0.47}, "C11": {"Vzz_1e21_V_per_m2": 2.34, "asymmetry": 0.49}, "C12": {"Vzz_1e21_V_per_m2": 3.75, "asymmetry": 0.14}, "C13": {"Vzz_1e21_V_per_m2": 3.04, "asymmetry": 0.11}, "C14": {"Vzz_1e21_V_per_m2": 2.97, "asymmetry": 0.11}, "C15": {"Vzz_1e21_V_per_m2": 0.36, "asymmetry": 0.63}, "C16": {"Vzz_1e21_V_per_m2": 3.02, "asymmetry": 0.04}, "C17": {"Vzz_1e21_V_per_m2": 4.58, "asymmetry": 0.19}, "C18": {"Vzz_1e21_V_per_m2": 3.34, "asymmetry": 0.04}, "C19": {"Vzz_1e21_V_per_m2": -2.07, "asymmetry": 0.17}, "H1": {"Vzz_1e21_V_per_m2": 2.84, "asymmetry": 0.06, "isotope": "2H", "quadrupole_coupling_size_MHz": 0.196, "highest_NQR_line_MHz": 0.15}, "H2": {"Vzz_1e21_V_per_m2": 2.87, "asymmetry": 0.06, "isotope": "2H", "quadrupole_coupling_size_MHz": 0.198, "highest_NQR_line_MHz": 0.152}, "H3": {"Vzz_1e21_V_per_m2": 2.94, "asymmetry": 0.07, "isotope": "2H", "quadrupole_coupling_size_MHz": 0.203, "highest_NQR_line_MHz": 0.156}, "H4": {"Vzz_1e21_V_per_m2": 2.74, "asymmetry": 0.05, "isotope": "2H", "quadrupole_coupling_size_MHz": 0.189, "highest_NQR_line_MHz": 0.144}, "H5": {"Vzz_1e21_V_per_m2": 3.01, "asymmetry": 0.12, "isotope": "2H", "quadrupole_coupling_size_MHz": 0.208, "highest_NQR_line_MHz": 0.162}, "H6": {"Vzz_1e21_V_per_m2": 2.87, "asymmetry": 0.05, "isotope": "2H", "quadrupole_coupling_size_MHz": 0.198, "highest_NQR_line_MHz": 0.151}, "H7": {"Vzz_1e21_V_per_m2": 2.86, "asymmetry": 0.07, "isotope": "2H", "quadrupole_coupling_size_MHz": 0.197, "highest_NQR_line_MHz": 0.151}, "H8": {"Vzz_1e21_V_per_m2": 2.78, "asymmetry": 0.03, "isotope": "2H", "quadrupole_coupling_size_MHz": 0.192, "highest_NQR_line_MHz": 0.145}, "H9": {"Vzz_1e21_V_per_m2": 2.76, "asymmetry": 0.05, "isotope": "2H", "quadrupole_coupling_size_MHz": 0.191, "highest_NQR_line_MHz": 0.145}, "H10": {"Vzz_1e21_V_per_m2": 2.92, "asymmetry": 0.06, "isotope": "2H", "quadrupole_coupling_size_MHz": 0.202, "highest_NQR_line_MHz": 0.154}, "H11": {"Vzz_1e21_V_per_m2": 2.73, "asymmetry": 0.03, "isotope": "2H", "quadrupole_coupling_size_MHz": 0.189, "highest_NQR_line_MHz": 0.143}, "H12": {"Vzz_1e21_V_per_m2": 2.86, "asymmetry": 0.05, "isotope": "2H", "quadrupole_coupling_size_MHz": 0.198, "highest_NQR_line_MHz": 0.151}, "H13": {"Vzz_1e21_V_per_m2": 2.75, "asymmetry": 0.03, "isotope": "2H", "quadrupole_coupling_size_MHz": 0.19, "highest_NQR_line_MHz": 0.144}, "H14": {"Vzz_1e21_V_per_m2": 2.87, "asymmetry": 0.06, "isotope": "2H", "quadrupole_coupling_size_MHz": 0.198, "highest_NQR_line_MHz": 0.152}, "O1": {"Vzz_1e21_V_per_m2": -9.05, "asymmetry": 0.91, "Vzz_axis": "at 82° to its shortest bond (to C)", "isotope": "17O", "quadrupole_coupling_size_MHz": 5.6, "highest_NQR_line_MHz": 1.5}, "O2": {"Vzz_1e21_V_per_m2": -18.1, "asymmetry": 0.3, "Vzz_axis": "at 90° to its shortest bond (to C)", "isotope": "17O", "quadrupole_coupling_size_MHz": 11.2, "highest_NQR_line_MHz": 3.3}, "S1": {"Vzz_1e21_V_per_m2": 23.9, "asymmetry": 0.89, "isotope": "33S", "quadrupole_coupling_size_MHz": 40.1, "highest_NQR_line_MHz": 22.6}, "S2": {"Vzz_1e21_V_per_m2": 16.6, "asymmetry": 0.94, "isotope": "33S", "quadrupole_coupling_size_MHz": 27.9, "highest_NQR_line_MHz": 15.9}, "S3": {"Vzz_1e21_V_per_m2": -22.2, "asymmetry": 0.81, "isotope": "33S", "quadrupole_coupling_size_MHz": 37.3, "highest_NQR_line_MHz": 20.6}}}, "structure": {"cell": {"a": 7.458, "b": 11.786, "c": 11.241, "alpha": 60.11, "beta": 88.24, "gamma": 73.93}, "sites": [["C", "2i", -0.019, 0.2833, 0.2175], ["C", "2i", 0.0289, 0.761, 0.3192], ["C", "2i", 0.0054, 0.2892, 0.0916], ["C", "2i", 0.106, 0.1049, 0.7791], ["C", "2i", 0.0958, 0.3287, 0.2679], ["C", "2i", 0.1226, 0.6644, 0.2833], ["C", "2i", 0.158, 0.0693, 0.9146], ["C", "2i", 0.1443, 0.3404, 0.0155], ["C", "2i", 0.1887, 0.0122, 0.7352], ["C", "2i", 0.2316, 0.538, 0.391], ["C", "2i", 0.2328, 0.3826, 0.1905], ["C", "2i", 0.2568, 0.3884, 0.0638], ["C", "2i", 0.288, 0.9442, 1.0044], ["C", "2i", 0.3197, 0.8871, 0.8254], ["C", "2i", 0.3294, 0.4245, 0.3783], ["C", "2i", 0.3358, 0.96, 0.3422], ["C", "2i", 0.3434, 0.4432, 0.2361], ["C", "2i", 0.3691, 0.8523, 0.9605], ["C", "2i", 0.4189, 0.3024, 0.4965], ["H", "2i", 0.0864, 0.7455, 0.9473], ["H", "2i", 0.1277, 0.7557, 0.7237], ["H", "2i", 0.0967, 0.1391, 0.9511], ["H", "2i", 0.077, 0.324, 0.3661], ["H", "2i", 0.112, 0.6824, 0.1794], ["H", "2i", 0.1497, 0.0404, 0.6297], ["H", "2i", 0.1618, 0.3458, 0.9168], ["H", "2i", 0.2274, 0.9196, 0.3298], ["H", "2i", 0.2707, 0.0556, 0.341], ["H", "2i", 0.3256, 0.9173, 0.1094], ["H", "2i", 0.362, 0.4321, 0.0044], ["H", "2i", 0.3838, 0.8161, 0.7905], ["H", "2i", 0.4262, 0.9795, 0.2605], ["H", "2i", 0.468, 0.7535, 0.0316], ["O", "2i", 0.0603, 0.7289, 0.445], ["O", "2i", 0.4403, 0.512, 0.1615], ["S", "2i", 0.2434, 0.5168, 0.5556], ["S", "2i", 0.4144, 0.305, 0.6472], ["S", "2i", 0.4724, 0.8451, 0.5097]], "relaxed_in": "r²SCAN+rVV10", "starting_structure": "a measured one from the Crystallography Open Database"}, "ground_state": {"method": "r²SCAN+rVV10", "program": "dft", "energy_above_hull_meV_per_atom": 200, "magnetic_order": "none"}, "notes_on_the_results": {"notes": ["By Löwdin's projections, O1's p orbital along the axis of Vzz holds 1.72 electrons, and the two across it 1.51 each on average; O2's p orbital along the axis of Vzz holds 1.85 electrons, and the two across it 1.43 each on average. These counts move charge from anions to cations, so they compare only between sites with like neighbours, and to about 0.03 electron. In our tests such counts followed large changes of a gradient, but not always those of about 10%.", "Where the asymmetry is near 1, Vzz's sign and axis say little.", "The remaining notes are on the crystal's structure and ground state.", "Its volume ends 6% smaller and its cell's a ends 7% shorter than in the measured structure from which it began. The calculation leaves out thermal and zero-point expansion."]}, "run_times": {"this_property": ["r²SCAN+rVV10 single point with electric field gradients (76 atoms, 60 k-points): 29 s on 16 vCPUs (AMD EPYC).", "r²SCAN+rVV10 single point (76 atoms, 60 k-points): 47 s on 16 vCPUs (AMD EPYC).", "Together these used 20 vCPU-minutes."]}}